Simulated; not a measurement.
{"series": "AlN with n Zn on cation sites and n Zr on cation sites, in a cell of 48 formula units, as a film at -3% strain", "what_changes": "the number n", "about": "These values are gathered from the members' own records, and the series may have further members that aren't given here. A pair of members is compared in the methods that have both. The methods disagree on it if two put it in opposite orders, each by more than any stated margin, and it's otherwise too close to tell if one is within that margin. Signs are counted likewise. A percentage is null where the mean size is within the margin. Agreement between methods doesn't show that they're right.", "quantities": [{"quantity": "the wurtzite phase's gap, in eV", "methods_and_checks": ["DFT, from structures that the learned potential PET-MAD proposed. Each semilocal functional has its own relaxations, and any other method is a single point on those of r²SCAN+rVV10. A film is a bulk cell, strained from its own composition's stress-free wurtzite phase. The gap counts a defect's level. The nearest checks against measurements follow. The HSE06 gap, against AlScN, AlBN, AlYN and ZnMgO films: 12% off on 13 values (mark 10%); the changes are 39% off; 7 of 8 go the right way. This missed our marks."], "members": [{"member": "n = 0 (Al48N48)", "r²SCAN+rVV10": 5.31, "r²SCAN": 5.32, "PBEsol": 4.49, "LDA": 4.72, "HSE06": 6.08, "G₀W₀@r²SCAN": 6.89}, {"member": "n = 4 (Al40Zn4Zr4N48)", "r²SCAN+rVV10": 2.68, "r²SCAN": 2.7, "PBEsol": 2.31, "LDA": 2.29, "HSE06": 3.5}, {"member": "n = 8 (Al32Zn8Zr8N48)", "r²SCAN+rVV10": 2.04, "r²SCAN": 2.06, "PBEsol": 1.7, "LDA": 1.67, "HSE06": 2.81}], "agreement": {"margin": 0.03, "all methods": {"on_each_member's_sign": {"agree": 3, "disagree": 0}, "on_each_pair's_order": {"agree": 3, "disagree": 0}}, "r²SCAN against r²SCAN+rVV10": {"on_each_member's_sign": {"agree": 3, "disagree": 0}, "on_each_pair's_order": {"agree": 3, "disagree": 0}, "mean_difference": 0.0167, "mean_absolute_difference_as_percent_of_the_mean_size": 0.5, "mean_absolute_difference_in_changes_between_members_as_percent_of_their_mean_size": 0.3}, "PBEsol against r²SCAN+rVV10": {"on_each_member's_sign": {"agree": 3, "disagree": 0}, "on_each_pair's_order": {"agree": 3, "disagree": 0}, "mean_difference": -0.51, "mean_absolute_difference_as_percent_of_the_mean_size": 15.3, "mean_absolute_difference_in_changes_between_members_as_percent_of_their_mean_size": 14.7}, "LDA against r²SCAN+rVV10": {"on_each_member's_sign": {"agree": 3, "disagree": 0}, "on_each_pair's_order": {"agree": 3, "disagree": 0}, "mean_difference": -0.45, "mean_absolute_difference_as_percent_of_the_mean_size": 13.5, "mean_absolute_difference_in_changes_between_members_as_percent_of_their_mean_size": 6.7}, "HSE06 against r²SCAN+rVV10": {"on_each_member's_sign": {"agree": 3, "disagree": 0}, "on_each_pair's_order": {"agree": 3, "disagree": 0}, "mean_difference": 0.787, "mean_absolute_difference_as_percent_of_the_mean_size": 23.5, "mean_absolute_difference_in_changes_between_members_as_percent_of_their_mean_size": 1.5}}}, {"quantity": "the barrier to uniform reversal by the layered hexagonal structure, in meV per formula unit", "methods_and_checks": ["DFT, from structures that the learned potential PET-MAD proposed. Each semilocal functional has its own relaxations, and any other method is a single point on those of r²SCAN+rVV10. A film is a bulk cell, strained from its own composition's stress-free wurtzite phase. A barrier is its top over the starting state, so it leaves out the larger climb from any lower structure on the way. Barriers have no measured values. The nearest checks against measurements follow, for r²SCAN+rVV10. The steepest slope of a uniform reversal's energy against its polarisation, in stress-free cells, against alloy films' coercive fields: 4.0 times as large on 9 values (mark 50%). This missed our marks. In clamped AlScN it's 6 times. Films switch by nuclei and moving walls. That slope's relative changes, against those of coercive fields: the changes are 39% off; 12 of 14 go the right way. This met our marks."], "members": [{"member": "n = 0 (Al48N48)", "r²SCAN+rVV10": 707.7, "r²SCAN": 707.1, "PBEsol": 664.0, "LDA": 685.1, "HSE06": 700.5, "RPA@r²SCAN": 699.9}, {"member": "n = 4 (Al40Zn4Zr4N48)", "r²SCAN+rVV10": 584.9, "r²SCAN": 581.4, "PBEsol": 547.6, "LDA": 566.1, "HSE06": 577.3}, {"member": "n = 8 (Al32Zn8Zr8N48)", "r²SCAN+rVV10": 509.5, "r²SCAN": 505.5, "PBEsol": 473.2, "LDA": 487.5, "HSE06": 505.0}], "agreement": {"margin": 2.0, "all methods": {"on_each_member's_sign": {"agree": 3, "disagree": 0}, "on_each_pair's_order": {"agree": 3, "disagree": 0}}, "r²SCAN against r²SCAN+rVV10": {"on_each_member's_sign": {"agree": 3, "disagree": 0}, "on_each_pair's_order": {"agree": 3, "disagree": 0}, "mean_difference": -2.7, "mean_absolute_difference_as_percent_of_the_mean_size": 0.4, "mean_absolute_difference_in_changes_between_members_as_percent_of_their_mean_size": 1.7}, "PBEsol against r²SCAN+rVV10": {"on_each_member's_sign": {"agree": 3, "disagree": 0}, "on_each_pair's_order": {"agree": 3, "disagree": 0}, "mean_difference": -39.1, "mean_absolute_difference_as_percent_of_the_mean_size": 6.5, "mean_absolute_difference_in_changes_between_members_as_percent_of_their_mean_size": 3.7}, "LDA against r²SCAN+rVV10": {"on_each_member's_sign": {"agree": 3, "disagree": 0}, "on_each_pair's_order": {"agree": 3, "disagree": 0}, "mean_difference": -21.1, "mean_absolute_difference_as_percent_of_the_mean_size": 3.5, "mean_absolute_difference_in_changes_between_members_as_percent_of_their_mean_size": 1.9}, "HSE06 against r²SCAN+rVV10": {"on_each_member's_sign": {"agree": 3, "disagree": 0}, "on_each_pair's_order": {"agree": 3, "disagree": 0}, "mean_difference": -6.43, "mean_absolute_difference_as_percent_of_the_mean_size": 1.1, "mean_absolute_difference_in_changes_between_members_as_percent_of_their_mean_size": 1.6}}}, {"quantity": "the barrier on the lowest free path found, in meV per formula unit", "methods_and_checks": ["DFT, from structures that the learned potential PET-MAD proposed. Each semilocal functional has its own relaxations, and any other method is a single point on those of r²SCAN+rVV10. A film is a bulk cell, strained from its own composition's stress-free wurtzite phase. A barrier is its top over the starting state, so it leaves out the larger climb from any lower structure on the way. On a free path the rows of atoms needn't reverse in step, so its barrier depends on the cell's size. The main method is r²SCAN+rVV10. The other methods have only the saddle that is highest in the main one. Barriers have no measured values. The nearest checks against measurements follow, for r²SCAN+rVV10. The steepest slope of a uniform reversal's energy against its polarisation, in stress-free cells, against alloy films' coercive fields: 4.0 times as large on 9 values (mark 50%). This missed our marks. In clamped AlScN it's 6 times. Films switch by nuclei and moving walls. That slope's relative changes, against those of coercive fields: the changes are 39% off; 12 of 14 go the right way. This met our marks."], "members": [{"member": "n = 0 (Al48N48)", "r²SCAN+rVV10": 110.5, "r²SCAN": 105.8, "PBEsol": 108.6, "LDA": 113.0, "HSE06": 106.9}, {"member": "n = 4 (Al40Zn4Zr4N48)", "r²SCAN+rVV10": 96.9, "r²SCAN": 91.7, "PBEsol": 95.9, "LDA": 100.2, "HSE06": 92.2}, {"member": "n = 8 (Al32Zn8Zr8N48)", "r²SCAN+rVV10": 64.0, "r²SCAN": 59.7, "PBEsol": 62.2, "LDA": 64.4, "HSE06": 58.2}], "agreement": {"margin": 2.0, "all methods": {"on_each_member's_sign": {"agree": 3, "disagree": 0}, "on_each_pair's_order": {"agree": 3, "disagree": 0}}, "r²SCAN against r²SCAN+rVV10": {"on_each_member's_sign": {"agree": 3, "disagree": 0}, "on_each_pair's_order": {"agree": 3, "disagree": 0}, "mean_difference": -4.73, "mean_absolute_difference_as_percent_of_the_mean_size": 5.2, "mean_absolute_difference_in_changes_between_members_as_percent_of_their_mean_size": 1.9}, "PBEsol against r²SCAN+rVV10": {"on_each_member's_sign": {"agree": 3, "disagree": 0}, "on_each_pair's_order": {"agree": 3, "disagree": 0}, "mean_difference": -1.57, "mean_absolute_difference_as_percent_of_the_mean_size": 1.7, "mean_absolute_difference_in_changes_between_members_as_percent_of_their_mean_size": 1.9}, "LDA against r²SCAN+rVV10": {"on_each_member's_sign": {"agree": 3, "disagree": 0}, "on_each_pair's_order": {"agree": 3, "disagree": 0}, "mean_difference": 2.07, "mean_absolute_difference_as_percent_of_the_mean_size": 2.3, "mean_absolute_difference_in_changes_between_members_as_percent_of_their_mean_size": 6.2}, "HSE06 against r²SCAN+rVV10": {"on_each_member's_sign": {"agree": 3, "disagree": 0}, "on_each_pair's_order": {"agree": 3, "disagree": 0}, "mean_difference": -4.7, "mean_absolute_difference_as_percent_of_the_mean_size": 5.2, "mean_absolute_difference_in_changes_between_members_as_percent_of_their_mean_size": 4.7}}}, {"quantity": "the polarisation that reverses by the layered hexagonal structure, in μC/cm²", "methods_and_checks": ["DFT, from structures that the learned potential PET-MAD proposed. Each semilocal functional has its own relaxations, and any other method is a single point on those of r²SCAN+rVV10. A film is a bulk cell, strained from its own composition's stress-free wurtzite phase. The nearest checks against measurements follow, for r²SCAN+rVV10. The polarisation, against the remanent one of AlScN, AlBN, AlYN, AlGdN, GaScN and ZnMgO films: 7% off on 15 values (mark 10%); the changes are 37% off; 6 of 6 go the right way. This met our marks."], "members": [{"member": "n = 0 (Al48N48)", "r²SCAN+rVV10": 149.8, "r²SCAN": 149.4, "PBEsol": 149.0, "LDA": 151.7}, {"member": "n = 4 (Al40Zn4Zr4N48)", "r²SCAN+rVV10": 141.5, "r²SCAN": 141.0, "PBEsol": 140.9, "LDA": 143.2}, {"member": "n = 8 (Al32Zn8Zr8N48)", "r²SCAN+rVV10": 135.9, "r²SCAN": 135.5, "PBEsol": 135.4, "LDA": 137.5}], "agreement": {"margin": 0.3, "all methods": {"on_each_member's_sign": {"agree": 3, "disagree": 0}, "on_each_pair's_order": {"agree": 3, "disagree": 0}}, "r²SCAN against r²SCAN+rVV10": {"on_each_member's_sign": {"agree": 3, "disagree": 0}, "on_each_pair's_order": {"agree": 3, "disagree": 0}, "mean_difference": -0.433, "mean_absolute_difference_as_percent_of_the_mean_size": 0.3, "mean_absolute_difference_in_changes_between_members_as_percent_of_their_mean_size": 0.7}, "PBEsol against r²SCAN+rVV10": {"on_each_member's_sign": {"agree": 3, "disagree": 0}, "on_each_pair's_order": {"agree": 3, "disagree": 0}, "mean_difference": -0.633, "mean_absolute_difference_as_percent_of_the_mean_size": 0.4, "mean_absolute_difference_in_changes_between_members_as_percent_of_their_mean_size": 2.2}, "LDA against r²SCAN+rVV10": {"on_each_member's_sign": {"agree": 3, "disagree": 0}, "on_each_pair's_order": {"agree": 3, "disagree": 0}, "mean_difference": 1.73, "mean_absolute_difference_as_percent_of_the_mean_size": 1.2, "mean_absolute_difference_in_changes_between_members_as_percent_of_their_mean_size": 2.2}}}]}